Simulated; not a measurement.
{"formula": "La3Au4Si2", "space_group": "C2/m", "property": "relaxed structure and formation energy", "method": {"name": "r²SCAN", "program": "our DFT code", "known_error": "On alloys and other crystals with few anions or none in our tests, it missed measured formation enthalpies by 0.05 eV per atom and volumes by 1.5% on average. Its competing phases and elements may have used any of our builds. Put on one zero, their energies agreed within 0.13 meV per atom in nine of ten, but about one magnetic run in fifty ended in another state."}, "notes": ["A learned potential took the relaxation's first steps, and DFT finished it. No distortion of lower symmetry was looked for, except any that an order of spins or orbitals brings, so the crystal may be unstable against one.", "The values with spin–orbit coupling rest on a further run, with no atom moved. All the others leave it out. In our tests on six compounds, our DFT code and VASP differed by 0.01 eV per atom on average in the coupling's effect on the formation energy.", "The hull is built from a list of measured and predicted phases of these elements, in the same method. Most of those were relaxed by a learned potential and then loosely by DFT, which in a few left the potential's cell as it was.", "In our tests the cohesive energies of 22 transition metals missed by 0.4 eV per atom on average, and a compound carries its elements' errors in proportion.", "The states at the Fermi level are averaged over about 0.1 eV.", "A label such as La1 counts that element's sites, in the structure's order.", "The formation energy is relative to double hcp La, fcc Au and diamond Si.", "Our list of phases has no other structure of this formula, so none was compared."], "structure": {"cell": {"a": 11.298, "b": 4.454, "c": 8.895, "beta": 107.53}, "sites": [["La", "2a", 0, 0, 0], ["La", "4i", 0.3357, 0, 0.3369], ["Au", "4i", 0.0589, 0, 0.3807], ["Au", "4i", 0.286, 0, 0.9302], ["Si", "4i", 0.3937, 0, 0.7195]], "relaxed_in": "r²SCAN", "before_relaxation": {"source": "a calculated one from the Alexandria database", "space_group": "C2/m", "cell": {"a": 11.309, "b": 4.487, "c": 8.912, "beta": 108.31}, "sites": [["La", "2a", 0, 0, 0], ["La", "4i", 0.3355, 0, 0.3366], ["Au", "4i", 0.0598, 0, 0.3817], ["Au", "4i", 0.2873, 0, 0.9313], ["Si", "4i", 0.3939, 0, 0.7195]]}}, "values": {"formation_energy_eV_per_atom": -0.915, "energy_above_hull_meV_per_atom": 6, "cohesive_energy_eV_per_atom": 4.78, "band_gap_eV": 0.0, "states_at_fermi_level_per_eV_per_atom": 0.31, "unenhanced_sommerfeld_coefficient_mJ_per_K2_per_mol_of_atoms": 0.73, "density_g_per_cm3": 9.81, "volume_Å3_per_atom": 23.71, "magnetic_order": "none", "formation_energy_with_spin_orbit_eV_per_atom": -0.94, "band_gap_with_spin_orbit_eV": 0.0, "states_at_fermi_level_with_spin_orbit_per_eV_per_atom": 0.31, "dimensions_of_bonding": 3, "is_polar": false, "nearest_neighbours_Å": {"Au–Si": 2.52, "La–Au": 3.21, "La–Si": 3.24}, "neighbours": {"La1": "8 Au (4 at 3.21, 2 at 3.25 and 2 at 3.47 Å) and 4 Si at 3.29 Å", "La2": "4 Si (1 at 3.24, 1 at 3.27 and 2 at 3.34 Å), 8 Au at 3.24 to 3.49 Å and 2 La at 3.96 and 4.06 Å", "Au1": "2 Si at 2.52 Å (125° apart), 1 Au at 2.82 Å and 6 La (1 at 3.25, 1 at 3.27 and 4 at 3.30 Å)", "Au2": "1 Si at 2.52 Å, 2 Au at 2.79 Å and 6 La at 3.21 to 3.49 Å", "Si": "3 Au at 2.52 Å and 6 La at 3.24 to 3.34 Å"}, "lowest_mixture_of_other_formulas": [{"formula": "LaAuSi", "space_group": "P6_3/mmc", "share_of_atoms": 0.667, "formation_energy_eV_per_atom": -0.94, "structure_is_by_analogy": true}, {"formula": "LaAu2", "space_group": "Imma", "share_of_atoms": 0.333, "formation_energy_eV_per_atom": -0.883, "structure_is_from": "the Materials Project"}], "energy_above_that_mixture_meV_per_atom": 6}, "notes_on_the_results": {"notes": ["The relaxed crystal is itself among the listed phases, one from Alexandria.", "No lower state came from starting with parallel spins."]}, "run_times": {"relaxation_and_ground_state": ["The learned potential PET-MAD, first guess at the structure, which DFT may not use (9 atoms): 13 s on 4 vCPUs (AMD EPYC).", "Our DFT code, r²SCAN single point, 2 runs (9 atoms): 15 s (50 k-points, spin-polarised) and 15 s (180 k-points, light settings) on 4 vCPUs (AMD EPYC).", "Our DFT code, r²SCAN single point, 3 runs (9 atoms): from 9 s (180 k-points, spin-polarised, light settings) to 13 s (480 k-points) on 16 vCPUs (AMD EPYC), summing to 32 s.", "Our DFT code, r²SCAN relaxation (9 atoms, 200 k-points, 6 steps): 15 s on 16 vCPUs (AMD EPYC).", "Our DFT code, r²SCAN single point with band energies (9 atoms, 240 k-points, bands at 264 k-points): 16 s on 16 vCPUs (AMD EPYC).", "Our DFT code, r²SCAN single point with density of states (9 atoms, 108 k-points, 864-point k-mesh for the density of states): 13 s on 16 vCPUs (AMD EPYC).", "Our DFT code, r²SCAN+SOC single point with density of states (9 atoms, 108 k-points, 864-point k-mesh for the density of states): 51 s on 16 vCPUs (AMD EPYC).", "Together these used 37 vCPU-minutes."]}}